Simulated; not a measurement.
{"material": "SrSnO₃/K₀.₅Na₀.₅NbO₃ on Ba₀.₅Pb₀.₅Hf₀.₂₅Ti₀.₇₅O₃(001)", "family": "junctions of perovskite oxides", "design": {"substrate": "Ba0.5Pb0.5Hf0.25Ti0.75O3", "face": "001", "first": "SrSnO3", "second": "K0.5Na0.5NbO3"}, "junction": "SrSnO₃/K₀.₅Na₀.₅NbO₃ on Ba₀.₅Pb₀.₅Hf₀.₂₅Ti₀.₇₅O₃(001)", "structure": "perovskite", "substrate": "Ba₀.₅Pb₀.₅Hf₀.₂₅Ti₀.₇₅O₃", "face": "(001)", "method": {"program": "dft", "version": "0.2.0 for most permittivities and relaxations of superlattices", "settings": "PAW at 520 eV. Each layer is relaxed in r²SCAN as a strained bulk crystal. Its band edges are those of a dielectric-dependent hybrid, which is PBE0 with its share of exact exchange set once to the inverse of the layer's electronic permittivity in r²SCAN. r²SCAN adds the shifts from a finer k-mesh and from spin–orbit coupling. The potentials at the atoms of an r²SCAN superlattice line up the two layers, whose middles are held while the interfaces relax, and the barriers are the mean of its two interfaces'."}, "check_against_measurements": {"summary": "The barrier for holes was compared with five measured junctions (Schafranek et al., 2011; Treske et al., 2015; Baniecki et al., 2017; Kim et al., 2019; Hoffmann et al., 2026), which are too few for a verdict. Two of the five are photoemission values that their authors think 0.3 and 0.4 eV too small, and two more junctions were left out since laboratories disagree. Its mean error was 0.58 eV in a value, more than the measured values' mean size of 0.34 eV, and 0.43 eV in a change between two junctions, which beats predicting no change (0.73 eV) only through one of the five. Two barriers calculated as 1.1 eV were measured as 0.16 and 0.30 eV, and one calculated as −0.54 eV as 0.15 eV. HSE06, which hadn't been chosen beforehand, did better on the same five, with 0.37 eV in a value and 0.16 eV in a change. The barrier for electrons did worse than predicting no change, with a mean error of 1.2 eV on six junctions, whose values were derived from valence offsets and gaps, or from tunnelling fits that their authors call underestimates (Kim et al., 2017 and 2019; Cho et al., 2021). Alloys and the gaps are unchecked.", "properties": {"barrier for holes": {"bar": "missed, with too few cases, an error in a change of 0.43 eV, against a bar of 0.35 and 0.73 for predicting no change, and an error in a value of 0.58 eV, against a bar of 0.17", "least_change_taken_as_resolved": "0.75 eV"}}, "failed": {"barrier for electrons": "an error in a change of 0.83 eV, against a bar of 0.13 and 0.27 for predicting no change"}}, "warnings": "An alloy is one small ordered cell, the interfaces are undoped, and the atoms don't vibrate. Whether a layer could be grown, or would relax its strain, separate or take another structure, is untested. Each bulk layer keeps a centre of inversion, so a ferroelectric is calculated unpolarised. The superlattice's free planes can polarise. In five junctions with a titanate, barring their moves in the plane changed the r²SCAN line-up by up to 0.05 eV. Relaxed in the DFT code's r²SCAN, eleven alloys' lattice constants lay from 0.1% below to 0.8% above the interpolated ones, so an alloy's strains can be out by that much. Two B cations in equal amounts are in rock-salt order, whose gap may be far from a random alloy's. The layers share an AO plane at one interface and a BO₂ plane at the other, and the barriers are the mean of the two. Those planes leave no charge even where the cations' valences differ, so any electron gas is left out.", "definitions": "The barrier for electrons is the second layer's conduction edge less the first's, and that for holes is the first's valence edge less the second's. Of the four methods, the last is the result, and the only one that the check against measurements speaks of. The substrate only sets the lattice in the plane. Strain is positive under tension, against a lattice that in an alloy is interpolated linearly between calculated ones.", "barriers_from_the_first_layer_into_the_second_eV": {"r²SCAN": {"electrons": -0.665, "holes": -0.142}, "HSE06": {"electrons": -0.579, "holes": -0.272}, "dielectric-dependent hybrid": {"electrons": -0.75, "holes": -0.726}, "that hybrid with spin–orbit coupling": {"electrons": -0.791, "holes": -0.729}}, "calculated_alignment": "straddling (type I)", "layers": [{"material": "SrSnO₃", "is_an_ordered_model_of_an_alloy": false, "strains_along_the_cell_vectors_in_the_plane_percent": [-0.93, -0.93], "principal_strains_in_the_plane_percent": [-0.93, -0.93], "strain_along_the_growth_percent": 0.7, "mean_bonds_A": {"Sn–O": 2.053}, "mean_B_O_B_angles_degrees": {"in the plane": 157.2, "across the plane": 159.7}, "electronic_permittivity_r2scan": 3.95, "share_of_exact_exchange": 0.253, "orbitals_of_the_edges_r2scan": {"valence": {"O 2p": 0.992, "Sr 4p": 0.005}, "conduction": {"O 2s": 0.242, "O 2p": 0.2, "Sn 5s": 0.458, "Sr 4s": 0.008, "Sr 5s": 0.093}}, "gap_eV": {"r²SCAN": 2.762, "HSE06": 3.685, "dielectric-dependent hybrid": 4.441, "that hybrid with spin–orbit coupling": 4.445}, "structure_before_relaxing_A": {"symbols": ["O", "O", "O", "O", "O", "O", "O", "O", "O", "O", "O", "O", "Sn", "Sn", "Sn", "Sn", "Sr", "Sr", "Sr", "Sr"], "cell": [[5.67, 0.0, 0.0], [0.0, 5.67, 0.0], [0.0, 0.0, 8.13931]], "positions": [[1.27575, 1.55925, -0.203471], [4.11075, 1.27575, 0.203471], [1.55925, 4.39425, -0.203471], [4.39425, 4.11075, 0.203471], [0.283516, 0.0, 2.034828], [2.551484, 2.835, 2.034828], [1.27575, 1.55925, 4.273127], [4.11075, 1.27575, 3.866184], [1.55925, 4.39425, 4.273127], [4.39425, 4.11075, 3.866184], [-0.283516, 0.0, 6.104483], [3.118516, 2.835, 6.104483], [0.0, 0.0, 0.0], [2.835, 2.835, 0.0], [0.0, 0.0, 4.069655], [2.835, 2.835, 4.069655], [2.835, 0.0, 2.034828], [0.0, 2.835, 2.034828], [2.835, 0.0, 6.104483], [0.0, 2.835, 6.104483]]}, "structure_after_relaxing_A": {"symbols": ["O", "O", "O", "O", "O", "O", "O", "O", "O", "O", "O", "O", "Sn", "Sn", "Sn", "Sn", "Sr", "Sr", "Sr", "Sr"], "cell": [[5.67, 0.0, 0.0], [0.0, 5.67, 0.0], [0.0, 0.0, 8.151025]], "positions": [[1.207289, 1.626185, 7.876991], [4.042289, 1.208815, 0.274034], [1.627711, 4.461185, 7.876991], [4.462711, 4.043815, 0.274034], [0.358874, 0.067394, 2.037756], [2.476126, 2.902394, 2.037756], [1.207289, 1.626185, 4.349546], [4.042289, 1.208815, 3.801479], [1.627711, 4.461185, 4.349546], [4.462711, 4.043815, 3.801479], [5.311126, -0.067394, 6.113269], [3.193874, 2.767606, 6.113269], [0.0, 0.0, -0.0], [2.835, 2.835, -0.0], [0.0, 0.0, 4.075513], [2.835, 2.835, 4.075513], [2.864612, -0.152206, 2.037756], [-0.029612, 2.682794, 2.037756], [2.805388, 0.152206, 6.113269], [0.029612, 2.987206, 6.113269]]}}, {"material": "K₀.₅Na₀.₅NbO₃", "is_an_ordered_model_of_an_alloy": true, "strains_along_the_cell_vectors_in_the_plane_percent": [1.76, 1.76], "principal_strains_in_the_plane_percent": [1.76, 1.76], "strain_along_the_growth_percent": 0.47, "mean_bonds_A": {"Nb–O": 1.996}, "mean_B_O_B_angles_degrees": {"in the plane": 179.0, "across the plane": 180.0}, "electronic_permittivity_r2scan": 5.64, "share_of_exact_exchange": 0.177, "orbitals_of_the_edges_r2scan": {"valence": {"O 2p": 0.999}, "conduction": {"Nb 4d": 0.999}}, "gap_eV": {"r²SCAN": 1.955, "HSE06": 2.834, "dielectric-dependent hybrid": 2.965, "that hybrid with spin–orbit coupling": 2.926}, "structure_before_relaxing_A": {"symbols": ["O", "O", "O", "O", "O", "O", "O", "O", "O", "O", "O", "O", "Nb", "Nb", "Nb", "Nb", "K", "Na", "K", "Na"], "cell": [[5.67, 0.0, 0.0], [0.0, 5.67, 0.0], [0.0, 0.0, 7.797997]], "positions": [[1.27575, 1.55925, -0.19495], [4.11075, 1.27575, 0.19495], [1.55925, 4.39425, -0.19495], [4.39425, 4.11075, 0.19495], [0.2835, 0.0, 1.949499], [2.5515, 2.835, 1.949499], [1.27575, 1.55925, 4.093948], [4.11075, 1.27575, 3.704048], [1.55925, 4.39425, 4.093948], [4.39425, 4.11075, 3.704048], [-0.2835, 0.0, 5.848498], [3.1185, 2.835, 5.848498], [0.0, 0.0, 0.0], [2.835, 2.835, 0.0], [0.0, 0.0, 3.898998], [2.835, 2.835, 3.898998], [2.835, 0.0, 1.949499], [0.0, 2.835, 1.949499], [2.835, 0.0, 5.848498], [0.0, 2.835, 5.848498]]}, "structure_after_relaxing_A": {"symbols": ["O", "O", "O", "O", "O", "O", "O", "O", "O", "O", "O", "O", "Nb", "Nb", "Nb", "Nb", "K", "Na", "K", "Na"], "cell": [[5.67, 0.0, 0.0], [0.0, 5.67, 0.0], [0.0, 0.0, 7.917222]], "positions": [[1.40531, 1.429675, 7.917261], [4.265082, 1.430065, -4.9e-05], [1.404918, 4.239935, 7.917271], [4.26469, 4.240325, -3.9e-05], [-3.8e-05, -9e-05, 1.979305], [2.835304, 2.835023, 1.979305], [1.40531, 1.429675, 3.958572], [4.265082, 1.430065, 3.95866], [1.404918, 4.239935, 3.958562], [4.26469, 4.240325, 3.95865], [5.670038, 9e-05, 5.937916], [2.834696, 2.834977, 5.937916], [0.0, 0.0, 0.0], [2.835, 2.835, 0.0], [0.0, 0.0, 3.958611], [2.835, 2.835, 3.958611], [2.835007, -4.7e-05, 1.979305], [0.001234, 2.83515, 1.979305], [2.834993, 4.7e-05, 5.937916], [-0.001234, 2.83485, 5.937916]]}}], "superlattice": {"thicknesses_A": {"K₀.₅Na₀.₅NbO₃": 21.8, "SrSnO₃": 26.5}, "atoms_held": [1, 3, 6, 8, 11, 14, 17, 20, 23, 26, 29, 31, 34, 36, 39, 42, 45, 48, 51, 53, 56, 59, 63, 66, 70, 73, 76, 79, 82, 85, 89, 92, 95, 98, 102, 105, 108, 111, 115, 118], "structure_before_relaxing_A": {"symbols": ["O", "O", "O", "O", "O", "O", "O", "O", "O", "O", "O", "O", "O", "O", "O", "O", "O", "O", "O", "O", "O", "O", "O", "O", "O", "O", "O", "O", "O", "O", "O", "O", "O", "Nb", "Nb", "Nb", "Nb", "Nb", "Nb", "Nb", "Nb", "Nb", "Nb", "Nb", "K", "K", "K", "Na", "Na", "Na", "K", "K", "Na", "Na", "Na", "O", "O", "O", "O", "O", "O", "O", "O", "O", "O", "O", "O", "O", "O", "O", "O", "O", "O", "O", "O", "O", "O", "O", "O", "O", "O", "O", "O", "O", "O", "O", "O", "O", "O", "O", "O", "O", "O", "O", "Sn", "Sn", "Sn", "Sn", "Sn", "Sn", "Sn", "Sn", "Sn", "Sn", "Sn", "Sn", "Sn", "Sr", "Sr", "Sr", "Sr", "Sr", "Sr", "Sr", "Sr", "Sr", "Sr", "Sr", "Sr", "Sr"], "cell": [[5.67, 0.0, 0.0], [0.0, 5.67, 0.0], [0.0, 0.0, 48.263192]], "positions": [[1.40531, 1.429675, 3.9e-05], [1.40531, 1.429675, 7.917261], [1.40531, 1.429675, 15.834483], [4.265082, 1.430065, 7.917173], [4.265082, 1.430065, 15.834395], [1.404918, 4.239935, 4.9e-05], [1.404918, 4.239935, 7.917271], [1.404918, 4.239935, 15.834493], [4.26469, 4.240325, 7.917183], [4.26469, 4.240325, 15.834405], [5.669962, 5.66991, 1.979305], [5.669962, 5.66991, 9.896527], [5.669962, 5.66991, 17.813749], [2.835304, 2.835023, 1.979305], [2.835304, 2.835023, 9.896527], [2.835304, 2.835023, 17.813749], [1.40531, 1.429675, 3.958572], [1.40531, 1.429675, 11.875794], [1.40531, 1.429675, 19.793016], [4.265082, 1.430065, 3.95866], [4.265082, 1.430065, 11.875882], [4.265082, 1.430065, 19.793104], [1.404918, 4.239935, 3.958562], [1.404918, 4.239935, 11.875784], [1.404918, 4.239935, 19.793006], [4.26469, 4.240325, 3.95865], [4.26469, 4.240325, 11.875872], [4.26469, 4.240325, 19.793094], [3.8e-05, 9e-05, 5.937916], [3.8e-05, 9e-05, 13.855138], [2.834696, 2.834977, 5.937916], [2.834696, 2.834977, 13.855138], [2.834696, 2.834977, 21.77236], [0.0, 0.0, 0.0], [0.0, 0.0, 7.917222], [0.0, 0.0, 15.834444], [2.835, 2.835, 7.917222], [2.835, 2.835, 15.834444], [0.0, 0.0, 3.958611], [0.0, 0.0, 11.875833], [0.0, 0.0, 19.793055], [2.835, 2.835, 3.958611], [2.835, 2.835, 11.875833], [2.835, 2.835, 19.793055], [2.835007, 5.669953, 1.979305], [2.835007, 5.669953, 9.896527], [2.835007, 5.669953, 17.813749], [0.001234, 2.83515, 1.979305], [0.001234, 2.83515, 9.896527], [0.001234, 2.83515, 17.813749], [2.834993, 4.7e-05, 5.937916], [2.834993, 4.7e-05, 13.855138], [5.668766, 2.83485, 5.937916], [5.668766, 2.83485, 13.855138], [5.668766, 2.83485, 21.77236], [1.207289, 1.626185, 23.536083], [1.207289, 1.626185, 31.687108], [1.207289, 1.626185, 39.838133], [4.042289, 1.208815, 24.084151], [4.042289, 1.208815, 32.235176], [4.042289, 1.208815, 40.386201], [4.042289, 1.208815, 0.274034], [1.627711, 4.461185, 23.536083], [1.627711, 4.461185, 31.687108], [1.627711, 4.461185, 39.838133], [4.462711, 4.043815, 24.084151], [4.462711, 4.043815, 32.235176], [4.462711, 4.043815, 40.386201], [4.462711, 4.043815, 0.274034], [0.358874, 0.067394, 25.847873], [0.358874, 0.067394, 33.998898], [0.358874, 0.067394, 42.149923], [2.476126, 2.902394, 25.847873], [2.476126, 2.902394, 33.998898], [2.476126, 2.902394, 42.149923], [1.207289, 1.626185, 28.159663], [1.207289, 1.626185, 36.310688], [1.207289, 1.626185, 44.461713], [4.042289, 1.208815, 27.611596], [4.042289, 1.208815, 35.762621], [4.042289, 1.208815, 43.913646], [1.627711, 4.461185, 28.159663], [1.627711, 4.461185, 36.310688], [1.627711, 4.461185, 44.461713], [4.462711, 4.043815, 27.611596], [4.462711, 4.043815, 35.762621], [4.462711, 4.043815, 43.913646], [5.311126, 5.602606, 21.772361], [5.311126, 5.602606, 29.923386], [5.311126, 5.602606, 38.074411], [5.311126, 5.602606, 46.225436], [3.193874, 2.767606, 29.923386], [3.193874, 2.767606, 38.074411], [3.193874, 2.767606, 46.225436], [0.0, 0.0, 23.810117], [0.0, 0.0, 31.961142], [0.0, 0.0, 40.112167], [2.835, 2.835, 23.810117], [2.835, 2.835, 31.961142], [2.835, 2.835, 40.112167], [2.835, 2.835, -0.0], [0.0, 0.0, 27.88563], [0.0, 0.0, 36.036655], [0.0, 0.0, 44.18768], [2.835, 2.835, 27.88563], [2.835, 2.835, 36.036655], [2.835, 2.835, 44.18768], [2.864612, 5.517794, 25.847873], [2.864612, 5.517794, 33.998898], [2.864612, 5.517794, 42.149923], [5.640388, 2.682794, 25.847873], [5.640388, 2.682794, 33.998898], [5.640388, 2.682794, 42.149923], [2.805388, 0.152206, 21.772361], [2.805388, 0.152206, 29.923386], [2.805388, 0.152206, 38.074411], [2.805388, 0.152206, 46.225436], [0.029612, 2.987206, 29.923386], [0.029612, 2.987206, 38.074411], [0.029612, 2.987206, 46.225436]]}, "structure_after_relaxing_A": {"symbols": ["O", "O", "O", "O", "O", "O", "O", "O", "O", "O", "O", "O", "O", "O", "O", "O", "O", "O", "O", "O", "O", "O", "O", "O", "O", "O", "O", "O", "O", "O", "O", "O", "O", "Nb", "Nb", "Nb", "Nb", "Nb", "Nb", "Nb", "Nb", "Nb", "Nb", "Nb", "K", "K", "K", "Na", "Na", "Na", "K", "K", "Na", "Na", "Na", "O", "O", "O", "O", "O", "O", "O", "O", "O", "O", "O", "O", "O", "O", "O", "O", "O", "O", "O", "O", "O", "O", "O", "O", "O", "O", "O", "O", "O", "O", "O", "O", "O", "O", "O", "O", "O", "O", "O", "Sn", "Sn", "Sn", "Sn", "Sn", "Sn", "Sn", "Sn", "Sn", "Sn", "Sn", "Sn", "Sn", "Sr", "Sr", "Sr", "Sr", "Sr", "Sr", "Sr", "Sr", "Sr", "Sr", "Sr", "Sr", "Sr"], "cell": [[5.67, 0.0, 0.0], [0.0, 5.67, 0.0], [0.0, 0.0, 48.263192]], "positions": [[1.341462, 1.454598, -0.252391], [1.40531, 1.429675, 7.917261], [1.362947, 1.44102, 15.775425], [4.265082, 1.430065, 7.917173], [4.224231, 1.423197, 15.852861], [1.48583, 4.366876, -0.241972], [1.404918, 4.239935, 7.917271], [1.373638, 4.251474, 15.824539], [4.26469, 4.240325, 7.917183], [4.240975, 4.227564, 15.88649], [5.784546, 5.713602, 1.969039], [5.669962, 5.66991, 9.896527], [5.742916, 5.740086, 17.824747], [2.612271, 2.826298, 2.027669], [2.835304, 2.835023, 9.896527], [2.653601, 2.788431, 17.806641], [1.354775, 1.4423, 4.043975], [1.40531, 1.429675, 11.875794], [1.320794, 1.485703, 19.990803], [4.226694, 1.429157, 3.911167], [4.265082, 1.430065, 11.875882], [4.115936, 1.269657, 19.748702], [1.36844, 4.263383, 4.016172], [1.404918, 4.239935, 11.875784], [1.549488, 4.37345, 19.893006], [4.24217, 4.240521, 3.893524], [4.26469, 4.240325, 11.875872], [4.398434, 4.091209, 19.570273], [-0.049583, -0.004529, 5.94764], [3.8e-05, 9e-05, 13.855138], [2.817378, 2.845461, 5.936345], [2.834696, 2.834977, 13.855138], [3.103124, 2.895818, 21.71681], [-0.013848, 0.013621, 0.01836], [0.0, 0.0, 7.917222], [0.1443, 0.011341, 15.834531], [2.835, 2.835, 7.917222], [2.972013, 2.830708, 15.842964], [0.142746, 0.013056, 3.979617], [0.0, 0.0, 11.875833], [0.140883, 0.023215, 19.810575], [2.975622, 2.840352, 3.939404], [2.835, 2.835, 11.875833], [3.028689, 2.845382, 19.781009], [2.874379, 5.667238, 1.976816], [2.835007, 5.669953, 9.896527], [2.908448, 5.653958, 17.781827], [0.135345, 2.858356, 2.109705], [0.001234, 2.83515, 9.896527], [0.220834, 2.863858, 17.755585], [2.875397, 0.002606, 5.950501], [2.834993, 4.7e-05, 13.855138], [5.830049, 2.844923, 5.985892], [5.668766, 2.83485, 13.855138], [5.755681, 2.980592, 21.848156], [1.205704, 1.627732, 23.45364], [1.207289, 1.626185, 31.687108], [1.203923, 1.627572, 39.843295], [4.02263, 1.185689, 23.958813], [4.042289, 1.208815, 32.235176], [4.037906, 1.201704, 40.386279], [4.227238, 1.325706, 0.028477], [1.670657, 4.50078, 23.61235], [1.627711, 4.461185, 31.687108], [1.631658, 4.462589, 39.849317], [4.438113, 4.068907, 24.079335], [4.462711, 4.043815, 32.235176], [4.466702, 4.037234, 40.389624], [4.40461, 4.174855, 0.110786], [0.338467, 0.109987, 25.828478], [0.358874, 0.067394, 33.998898], [0.343092, 0.067561, 42.152557], [2.492601, 2.846557, 25.830614], [2.476126, 2.902394, 33.998898], [2.491374, 2.886324, 42.154468], [1.207021, 1.629746, 28.161469], [1.207289, 1.626185, 36.310688], [1.185269, 1.634593, 44.457529], [4.037394, 1.20155, 27.619207], [4.042289, 1.208815, 35.762621], [4.02205, 1.176215, 43.973313], [1.636232, 4.467616, 28.119983], [1.627711, 4.461185, 36.310688], [1.649987, 4.475929, 44.431957], [4.470717, 4.039211, 27.589321], [4.462711, 4.043815, 35.762621], [4.479277, 4.016575, 43.952204], [5.409606, 5.510309, 21.709933], [5.31768, 5.594345, 29.917363], [5.311126, 5.602606, 38.074411], [5.405812, 5.605881, 46.246701], [3.190364, 2.778301, 29.918436], [3.193874, 2.767606, 38.074411], [3.133214, 2.81403, 46.227687], [0.017512, -0.006623, 23.784962], [0.0, 0.0, 31.961142], [-0.001803, -0.001852, 40.112193], [2.823091, 2.834005, 23.78884], [2.835, 2.835, 31.961142], [2.837002, 2.831802, 40.112629], [2.844603, 2.851223, 0.00876], [0.00101, 0.004858, 27.872476], [0.0, 0.0, 36.036655], [0.006816, -0.014552, 44.190868], [2.83866, 2.832053, 27.873881], [2.835, 2.835, 36.036655], [2.826755, 2.823989, 44.193991], [2.872832, 5.521574, 25.822358], [2.864612, 5.517794, 33.998898], [2.862774, 5.513722, 42.159213], [5.645352, 2.696079, 25.805839], [5.640388, 2.682794, 33.998898], [5.643938, 2.679443, 42.159277], [2.866329, 0.094434, 21.831852], [2.80424, 0.150309, 29.910866], [2.805388, 0.152206, 38.074411], [2.8281, 0.095296, 46.245714], [0.029504, 2.987488, 29.915364], [0.029612, 2.987206, 38.074411], [0.007124, 2.92453, 46.27862]]}}, "run_times": ["r²SCAN relaxation of a strained layer in the DFT code, 4 runs (20 atoms): 35 to 49 s each on 16 vCPUs (Intel Xeon).", "r²SCAN bands and permittivity of a strained layer in the DFT code, 2 runs (20 atoms): 98 to 101 s each on 16 vCPUs (Intel Xeon).", "r²SCAN, HSE06, dielectric-dependent hybrid and spin–orbit levels of a strained layer in the DFT code, 2 runs (20 atoms): 101 to 167 s each on 16 vCPUs (AMD EPYC).", "r²SCAN relaxation of the superlattice (120 atoms): 485 s on 16 vCPUs (Intel Xeon)."]}